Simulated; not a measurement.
{"formula": "Mg2TiRh4In", "space_group": "P4/mmm", "property": "relaxed structure and formation energy", "method": {"name": "r²SCAN", "program": "dft", "known_error": "On alloys and other crystals with few anions or none in our tests, it missed measured formation enthalpies by 0.05 eV per atom and volumes by 1.5% on average. Its competing phases and elements may have used one too. Put on one zero, their energies agreed within 0.13 meV per atom in nine of ten, but about one magnetic run in fifty ended in another state."}, "notes": ["A learned potential took the relaxation's first steps, and DFT finished it. No distortion of lower symmetry was looked for, except any that an order of spins or orbitals brings, so the crystal may be unstable against one.", "The hull is built from a list of measured and predicted phases of these elements, in the same method. Most of those were relaxed by a learned potential and then loosely by DFT, which in a few left the potential's cell as it was.", "In our tests the cohesive energies of 22 transition metals missed by 0.4 eV per atom on average, and a compound carries its elements' errors in proportion.", "The states at the Fermi level are averaged over about 0.1 eV.", "A label such as Mg1 counts that element's sites, in the structure's order.", "Our list of phases has no other structure of this formula, so none was compared."], "structure": {"cell": {"a": 4.371, "c": 6.288}, "sites": [["Mg", "1a", 0, 0, 0], ["Mg", "1d", 0.5, 0.5, 0.5], ["Ti", "1b", 0, 0, 0.5], ["Rh", "4i", 0, 0.5, 0.2608], ["In", "1c", 0.5, 0.5, 0]], "relaxed_in": "r²SCAN", "before_relaxation": {"source": "a calculated one from the Open Quantum Materials Database", "space_group": "P4/mmm", "cell": {"a": 4.394, "c": 6.345}, "sites": [["Mg", "1a", 0, 0, 0], ["Mg", "1d", 0.5, 0.5, 0.5], ["Ti", "1b", 0, 0, 0.5], ["Rh", "4i", 0, 0.5, 0.2603], ["In", "1c", 0.5, 0.5, 0]]}}, "values": {"formation_energy_eV_per_atom": -0.727, "energy_above_hull_meV_per_atom": 0, "cohesive_energy_eV_per_atom": 4.76, "band_gap_eV": 0.0, "states_at_fermi_level_per_eV_per_atom": 0.24, "unenhanced_sommerfeld_coefficient_mJ_per_K2_per_mol_of_atoms": 0.56, "density_g_per_cm3": 8.61, "volume_Å3_per_atom": 15.02, "magnetic_order": "none", "dimensions_of_bonding": 3, "is_polar": false, "nearest_neighbours_Å": {"Mg–Rh": 2.65, "Ti–Rh": 2.65, "Rh–In": 2.73}, "neighbours": {"Mg1": "8 Rh at 2.73 Å, 4 In at 3.09 Å and 2 Ti at 3.14 Å", "Mg2": "8 Rh at 2.65 Å, 4 Ti at 3.09 Å and 2 In at 3.14 Å", "Ti": "8 Rh at 2.65 Å and 6 Mg (4 at 3.09 and 2 at 3.14 Å)", "Rh": "4 Mg (2 at 2.65 and 2 at 2.73 Å), 2 Ti at 2.65 Å, 2 In at 2.73 Å and 5 Rh (1 at 3.01 and 4 at 3.09 Å)", "In": "8 Rh at 2.73 Å and 6 Mg (4 at 3.09 and 2 at 3.14 Å)"}, "lowest_mixture_of_other_formulas": [{"formula": "MgRh2In", "space_group": "Fm-3m", "share_of_atoms": 0.5, "formation_energy_eV_per_atom": -0.602, "structure_is_from": "the Materials Project"}, {"formula": "MgTiRh2", "space_group": "P4/mmm", "share_of_atoms": 0.5, "formation_energy_eV_per_atom": -0.838, "structure_is_from": "OQMD"}], "energy_above_that_mixture_meV_per_atom": -7}, "notes_on_the_results": {"notes": ["The formation energy is relative to hcp Mg, ω-Ti (lower in r²SCAN than its usual form), fcc Rh and tetragonal In.", "The relaxed crystal is itself among the listed phases, one from OQMD.", "No lower state came from starting with parallel or opposed spins."]}, "run_times": {"relaxation_and_ground_state": ["The learned potential PET-MAD, first guess at the structure, which DFT may not use (8 atoms): 10 s on 4 vCPUs (Intel Xeon).", "r²SCAN single point, 9 runs: from 11 s (8 atoms, 72 k-points, spin-polarised) to 26 s (16 atoms, 128 k-points, spin-polarised, light settings) on 4 vCPUs (AMD EPYC), summing to 2.4 min.", "r²SCAN single point (16 atoms, 128 k-points, spin-polarised, light settings): 14 s on 16 vCPUs (AMD EPYC).", "r²SCAN relaxation (8 atoms, 288 k-points, 4 steps): 15 s on 4 vCPUs (AMD EPYC).", "r²SCAN relaxation (8 atoms, 720 k-points, 4 steps): 11 s on 16 vCPUs (AMD EPYC).", "r²SCAN single point with band energies (8 atoms, 392 k-points, bands at 186 k-points): 15 s on 4 vCPUs (AMD EPYC).", "Together these used 19 vCPU-minutes."]}}